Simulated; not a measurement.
{"formula": "BiNbO4", "space_group": "Pnna", "property": "core-level binding energy in X-ray photoemission", "of": {"line": "Bi 4f7/2"}, "method": {"name": "HSE06 without the valence electrons' spin–orbit coupling, with a core electron taken out of one atom in a supercell of 96 atoms, and the valence electrons relaxed (ΔSCF)", "program": "dft", "known_error": "In our tests without moments, this calculation in HSE06 put 15 measured lines of elements past Ti too low by 0.4 to 2.8 eV, so only differences between one element's crystals should be set against measurements."}, "notes": ["The hole leaves the supercell charged. The DFT code adds 0.34 eV for its periodic images, with the electrons' permittivity of 5.4 to 5.8 that it gives in r²SCAN.", "Counted from the valence band's top, an energy tells as much of that top as of the atom's charge, and a spectrum that is counted from the Fermi level would lie higher.", "The energies are the calculation's own, with no measured line to set their scale. In the supercell, the DFT code's search for a lower state of the electrons was off. Satellites, vibrations and surfaces are left out.", "The remaining notes are on the crystal's structure and ground state.", "With spin–orbit coupling a gap in r²SCAN is usually too narrow, so it needn't be nearer the real one than the gap without."], "structure": {"cell": {"a": 5.71, "b": 11.728, "c": 5.016}, "sites": [["Bi", "4c", 0.25, 0, 0.2183], ["Nb", "4d", 0.6511, 0.25, 0.25], ["O", "8e", 0.0826, 0.0985, 0.914], ["O", "8e", 0.1429, 0.6943, 0.0041]], "relaxed_in": "r²SCAN", "starting_structure": "a measured one from the Crystallography Open Database"}, "values": {"binding_energy_from_the_valence_band_top_eV": 155.19, "counted_from": "the valence band's top"}, "ground_state": {"method": "r²SCAN", "program": "dft", "energy_above_hull_meV_per_atom": 0, "magnetic_order": "none"}, "notes_on_the_results": {"notes": ["The same calculation in plain r²SCAN gives 156.95 eV. Part of that difference is the core's own, and alike in all of the element's crystals.", "The remaining notes are on the crystal's structure and ground state.", "Without spin–orbit coupling, a wide gap in r²SCAN of an oxide of Bi is typically within about 10% of the measured edge of absorption."]}, "run_times": {"this_property": ["HSE06 single point (24 atoms, 16 k-points): 19 s on 16 vCPUs (AMD EPYC).", "r²SCAN DFPT permittivity and Born charges with their ground state (24 atoms, 24 k-points, 24-point k-mesh for the density and further k-points of its own for the field's response): 25 s on 16 vCPUs (AMD EPYC).", "pydefect, image-charge correction: 2 s on 4 vCPUs (AMD EPYC).", "HSE06 ΔSCF core-level binding energy from a ground state and a spin-polarised core-hole run (96 atoms, 4 k-points): 50 min on 32 vCPUs (AMD EPYC).", "r²SCAN single point (24 atoms, 16 k-points): 13 s on 4 vCPUs (AMD EPYC).", "r²SCAN ΔSCF core-level binding energy from a ground state and a spin-polarised core-hole run (96 atoms, 4 k-points): 72 s on 16 vCPUs (AMD EPYC).", "Together these used 27 vCPU-hours."]}}